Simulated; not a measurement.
{"material": "amorphous Y₇₀Zr₁₉Si₁₁ oxide", "family": "amorphous high-κ oxides", "design": {"base": "Y", "second": "Si", "second_percent": 11, "third": "Zr", "third_percent": 19, "fourth": null, "fourth_percent": 0, "nitrogen": 0}, "nominal_atomic_percent": {"O": 62.26, "Si": 4.15, "Y": 26.42, "Zr": 7.17}, "method": "One cell of this glass, which learned potentials quenched from the melt and DFT then relaxed. One cell's values scatter about the glass's. Springs kept the hot anions from pairing. So fast a quench leaves more disorder than a real glass has, and the composition may really crystallise or unmix. VASP then calculated the cells in r²SCAN+rVV10 at one k-point, without spin. A cell counts as relaxed if no force is over 0.15 eV/Å. A learned potential proposes how the ions follow a strain or a field, and directions in which it slides are pinned. That can leave one cell's modulus a fifth too high. The moduli are Voigt's averages, an upper bound. Neighbours are counted within 1.32 times the cation's usual distance to its three nearest anions, and their means are over the cations. The mean bond length averages each kind of bond's median. The formation energy is from the elements' crystals and molecules, whose runs had their own cutoff and k-meshes, with no correction. The electrons' responses are plain r²SCAN's. The spectrum is of independent electrons on a finer mesh, with the empty bands raised by HSE06's shift. Tauc's line is fitted where α is 30,000 to 200,000 per cm, and no gap is given where it ends well below the cells' lowest transitions. The index is at 633 nm, from ε∞ in a finite field, with that spectrum's dispersion.", "check_against_measurements": {"summary": "Against measurements on dense films and bulk glasses of oxides and oxynitrides, this method's mean error, and its root-mean-square error in a change, were: density 1% low and 5% (45 cases); Young's modulus 18% low and 21% (29 cases); index 1% high and 3% (34 cases); dielectric constant κ 3% low and 37% (76 cases); Tauc gap 13% low and 23% (31 cases, and 1 with no value). Over amorphous materials of all sorts, they were 1% high and 2% for 50 bond lengths, and 1% high and 13% for 53 coordination numbers. No formation energy or thermal conductivity was compared.", "properties": {"density": {"bar": "met", "least_change_taken_as_resolved": "12%"}, "Young's modulus": {"bar": "missed, with an error in a change of 21% (23% among films), against a bar of 11% and 64% for predicting no change", "least_change_taken_as_resolved": "26%"}, "refractive index": {"bar": "missed, with an error in a change of 4.1% among films, against a bar of 3.5% and 19% for predicting no change", "least_change_taken_as_resolved": "7%"}, "dielectric constant κ": {"bar": "missed, with an error in a change of 37% (45% among films), against a bar of 15% and 90% for predicting no change", "least_change_taken_as_resolved": "57%"}, "Tauc gap": {"bar": "missed, with an error in a change of 23%, against a bar of 9% and 39% for predicting no change", "least_change_taken_as_resolved": "26%"}, "mean bond length": {"bar": "missed, with an error in a change of 2.7% among films, against a bar of 2% and 22% for predicting no change", "least_change_taken_as_resolved": "4%"}, "mean coordination number": {"bar": "missed, with an error in a change of 13% (15% among films), against a bar of 10% and 69% for predicting no change", "least_change_taken_as_resolved": "17%"}}}, "atoms_in_the_cell": {"O": 61, "Si": 4, "Y": 26, "Zr": 7}, "density_g_per_cm3": 4.984, "youngs_modulus_gpa": 116.443, "mean_coordination": 6.081, "mean_bond_length_angstrom": 2.234, "formation_energy_ev_per_atom": -3.731, "bulk_modulus_gpa": 107.246, "shear_modulus_gpa": 44.139, "failures": [], "structure_from_the_learned_potential": {"cubic_cell_side_angstrom": 11.052, "positions_angstrom": {"O": [[5.568, 6.688, 3.714], [0.926, 3.875, 1.005], [2.652, 0.211, 1.383], [10.168, 8.546, 4.316], [8.872, 3.966, 0.615], [1.626, 7.634, 5.148], [8.296, 9.006, 2.206], [6.249, 1.296, 7.537], [5.911, 2.082, 10.349], [9.92, 6.988, 1.32], [6.505, 3.197, 5.738], [0.963, 0.124, 8.736], [2.172, 1.989, 3.309], [0.334, 1.163, 0.022], [8.449, 8.003, 7.564], [9.839, 9.64, 10.167], [7.094, 6.508, 1.76], [4.006, 9.498, 5.043], [1.288, 10.098, 4.468], [6.45, 10.41, 10.849], [7.137, 0.769, 5.023], [6.265, 4.807, 10.79], [8.879, 10.937, 7.899], [7.884, 6.462, 5.403], [3.661, 5.354, 8.848], [1.106, 3.494, 8.536], [6.169, 10.666, 2.517], [5.084, 3.948, 3.619], [1.446, 6.707, 0.001], [10.644, 2.827, 3.659], [4.076, 2.936, 7.013], [9.51, 3.703, 5.824], [1.2, 9.199, 0.067], [3.647, 5.471, 5.453], [5.917, 7.091, 6.947], [0.606, 6.106, 8.438], [7.369, 9.061, 5.5], [4.546, 1.291, 4.715], [3.185, 1.632, 9.988], [2.936, 6.334, 2.286], [4.982, 1.823, 1.961], [1.539, 1.578, 5.829], [7.79, 1.753, 2.521], [3.658, 4.181, 0.358], [0.35, 8.962, 7.266], [3.679, 0.063, 7.48], [5.857, 9.558, 8.177], [4.51, 7.187, 0.181], [10.342, 0.169, 2.561], [0.956, 4.454, 5.452], [6.98, 7.737, 10.295], [2.818, 7.958, 7.937], [8.61, 1.257, 10.904], [10.22, 5.399, 3.698], [1.075, 8.229, 2.589], [8.847, 5.086, 9.132], [4.062, 8.851, 2.275], [9.835, 0.429, 5.265], [6.244, 3.814, 8.196], [3.631, 9.608, 10.235], [9.485, 2.379, 8.454]], "Si": [[10.586, 4.132, 4.666], [7.356, 7.649, 6.402], [5.691, 2.756, 7.099], [0.735, 8.575, 4.144]], "Y": [[5.841, 5.379, 5.37], [1.784, 4.823, 10.098], [7.789, 9.372, 9.244], [10.356, 9.251, 1.306], [5.601, 10.554, 6.134], [8.324, 10.749, 3.544], [9.633, 9.512, 6.374], [3.674, 7.49, 4.061], [2.33, 9.682, 6.586], [10.013, 2.381, 1.436], [0.615, 8.124, 9.199], [5.093, 5.463, 1.773], [10.322, 4.436, 7.798], [6.223, 8.629, 1.27], [3.93, 10.898, 3.099], [4.811, 7.679, 9.0], [8.305, 6.073, 11.036], [4.965, 0.207, 9.291], [8.516, 1.713, 6.489], [2.209, 6.095, 6.907], [2.716, 2.427, 1.252], [2.224, 1.798, 7.876], [3.033, 3.215, 4.92], [7.932, 3.227, 9.844], [8.57, 7.005, 3.302], [0.654, 5.85, 1.992]], "Zr": [[6.07, 2.173, 3.795], [2.047, 10.96, 10.581], [2.837, 8.023, 0.874], [0.507, 0.991, 4.18], [6.641, 1.015, 0.937], [10.116, 0.638, 9.495], [4.862, 3.957, 9.807]]}}, "structure_relaxed_by_dft": {"cubic_cell_side_angstrom": 11.04, "positions_angstrom": {"O": [[5.576, 6.696, 3.7], [0.927, 3.875, 0.999], [2.629, 0.206, 1.393], [10.152, 8.537, 4.306], [8.846, 3.962, 0.624], [1.622, 7.618, 5.14], [8.276, 9.0, 2.199], [6.24, 1.296, 7.538], [5.905, 2.084, 10.343], [9.907, 6.991, 1.315], [6.5, 3.185, 5.724], [0.966, 0.115, 8.723], [2.177, 1.994, 3.305], [0.328, 1.154, 0.019], [8.44, 7.995, 7.566], [9.829, 9.613, 10.144], [7.084, 6.5, 1.754], [3.999, 9.485, 5.044], [1.292, 10.084, 4.454], [6.441, 10.396, 10.85], [7.127, 0.762, 5.02], [6.265, 4.81, 10.764], [8.863, 10.926, 7.887], [7.878, 6.452, 5.398], [3.657, 5.356, 8.829], [1.12, 3.496, 8.518], [6.155, 10.672, 2.535], [5.08, 3.946, 3.609], [1.442, 6.704, 11.038], [10.637, 2.825, 3.646], [4.075, 2.937, 7.018], [9.497, 3.696, 5.815], [1.193, 9.189, 0.063], [3.655, 5.469, 5.437], [5.904, 7.079, 6.941], [0.606, 6.098, 8.428], [7.361, 9.049, 5.497], [4.536, 1.294, 4.725], [3.187, 1.622, 9.978], [2.929, 6.314, 2.291], [4.966, 1.822, 1.955], [1.542, 1.559, 5.824], [7.787, 1.756, 2.521], [3.653, 4.184, 0.348], [0.342, 8.948, 7.249], [3.679, 0.065, 7.476], [5.851, 9.545, 8.168], [4.508, 7.173, 0.191], [10.333, 0.17, 2.555], [0.964, 4.445, 5.441], [6.958, 7.729, 10.282], [2.809, 7.96, 7.932], [8.598, 1.247, 10.887], [10.206, 5.401, 3.694], [1.074, 8.22, 2.575], [8.848, 5.078, 9.127], [4.057, 8.846, 2.278], [9.825, 0.433, 5.26], [6.257, 3.817, 8.186], [3.628, 9.593, 10.238], [9.488, 2.377, 8.447]], "Si": [[10.577, 4.127, 4.657], [7.346, 7.636, 6.401], [5.692, 2.759, 7.092], [0.734, 8.562, 4.134]], "Y": [[5.848, 5.37, 5.351], [1.786, 4.823, 10.083], [7.775, 9.366, 9.24], [10.342, 9.245, 1.3], [5.587, 10.545, 6.131], [8.315, 10.735, 3.542], [9.617, 9.5, 6.36], [3.672, 7.474, 4.061], [2.32, 9.677, 6.582], [10.0, 2.378, 1.439], [0.602, 8.117, 9.186], [5.082, 5.449, 1.758], [10.313, 4.437, 7.781], [6.203, 8.613, 1.277], [3.915, 10.889, 3.104], [4.804, 7.657, 8.995], [8.29, 6.072, 11.02], [4.962, 0.202, 9.287], [8.505, 1.71, 6.488], [2.216, 6.085, 6.905], [2.716, 2.427, 1.25], [2.225, 1.792, 7.868], [3.046, 3.207, 4.918], [7.924, 3.223, 9.836], [8.554, 6.999, 3.298], [0.655, 5.852, 1.987]], "Zr": [[6.066, 2.157, 3.786], [2.039, 10.948, 10.575], [2.831, 8.026, 0.871], [0.51, 0.986, 4.171], [6.638, 1.018, 0.938], [10.1, 0.633, 9.48], [4.859, 3.952, 9.787]]}}, "run_times": ["melt and quench on the learned potential PET-MAD-S 1.6 (with VASP's single points, to correct its pressure), 6 runs (98 atoms): 5,315 to 9,457 s each on 4 vCPUs (AMD EPYC).", "r²SCAN+rVV10 relaxation in VASP, 6 runs (98 atoms): 320 to 702 s each on 16 vCPUs (AMD EPYC, Intel Xeon).", "r²SCAN response to a field in VASP, 4 runs (98 atoms): 1,148 to 1,652 s each on 16 vCPUs (AMD EPYC, Intel Xeon).", "r²SCAN+rVV10 force constants in VASP, 4 runs (98 atoms): 490 to 1,071 s each on 16 vCPUs (AMD EPYC, Intel Xeon).", "r²SCAN+rVV10 elastic constants in VASP, 6 runs (98 atoms): 664 to 1,392 s each on 16 vCPUs (AMD EPYC, Intel Xeon).", "HSE06 levels in VASP, 4 runs (98 atoms): 187 to 355 s each on 16 vCPUs (AMD EPYC).", "r²SCAN optical spectrum in VASP, 4 runs (98 atoms): 501 to 692 s each on 16 vCPUs (AMD EPYC, Intel Xeon)."]}